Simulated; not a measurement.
{"formula": "SrAg2InF8", "space_group": "P-1", "property": "band gap and magnetic moments under pressure", "method": {"name": "r²SCAN, from cells of slightly less and more volume with the shape and atoms relaxed, at 0 K", "program": "dft", "known_error": "In our tests of r²SCAN on nine mostly stiff crystals without moments, the gap's dE/d ln V was on average 1.0 eV from the measured one and its dE/dP 7 meV per GPa, though a soft crystal's error per GPa can be many times that, and those tests say nothing of a magnet's slopes."}, "notes": ["The remaining notes are on the crystal's structure and ground state.", "r²SCAN can choose the wrong magnetic order, or give one to a crystal that really has none."], "caution": "Some of these results are doubtful; see the notes after them.", "structure": {"cell": {"a": 4.141, "b": 5.489, "c": 7.517, "alpha": 92.87, "beta": 89.76, "gamma": 93.33}, "sites": [["Ag", "2i", 0.488, 0.4968, 0.745], ["Sr", "1a", 0, 0, 0], ["In", "1b", 0, 0, 0.5], ["F", "2i", 0.05, 0.768, 0.2709], ["F", "2i", 0.0448, 0.7641, 0.7097], ["F", "2i", 0.4474, 0.2256, 0.5114], ["F", "2i", 0.5019, 0.2602, 0.0127]], "relaxed_in": "r²SCAN", "starting_structure": "a calculated one from the Alexandria database"}, "values": {"gap_slope_with_pressure_meV_per_GPa": 0.3, "gap_slope_with_log_volume_eV": -0.02, "least_direct_gap_slope_with_log_volume_eV": null, "log_moment_slope_with_log_volume": 0.08, "hydrostatic_bulk_modulus_GPa": 52.8}, "ground_state": {"method": "r²SCAN", "program": "dft", "energy_above_hull_meV_per_atom": 52, "band_gap_eV": 0.05, "magnetic_order": "ferromagnetic", "kind_of_order_is_decided_in_this_method": false}, "notes_on_the_results": {"notes": ["With 1% less and more volume (steps of 0.01 in ln V), and the shape and atoms relaxed, in the same magnetic order, the pressure changes by +0.56 and −0.49 GPa, which is a bulk modulus of 52.8 GPa. Each 1% of volume changes a by 0.86%, b by 0.13% and c by 0.02%, and the angles too.", "The r²SCAN gap changes by +1 meV when squeezed and by +1 meV when stretched, so dE/d ln V is −0.02 eV and dE/dP is 0.3 meV per GPa. The two sides differ, so that slope is rough.", "The least direct gap changes by −1 meV when squeezed and by −3 meV when stretched. Those make no single slope. The squeezed side alone gives a dE/d ln V of 0.13 eV and the stretched side −0.30, and neither counts as a result.", "The integral of the spin density's size, which is 0.09 μB per atom, changes by −0.07% when squeezed and by +0.08% when stretched, so d ln m/d ln V is 0.08. The net moment doesn't change.", "A slope of under 1 eV in the volume is within the method's error, so even its sign is unsure.", "The remaining notes are on the crystal's structure and ground state.", "The magnetic order is undecided, since the lowest states are too close to rank with confidence.", "Without a U, the gap in r²SCAN of a compound with moments on an open d shell can be several times too narrow."]}, "run_times": {"this_property": ["r²SCAN relaxation in a fixed cell, 11 runs (12 atoms, 540 k-points, spin-polarised): from 35 s (1 step) to 2.0 min (6 steps) on 16 vCPUs (AMD EPYC), summing to 13 min.", "r²SCAN single point with band energies, 3 runs (12 atoms, 540 k-points, spin-polarised): from 46 s (bands at 648 k-points) to 51 s (bands at 684 k-points) on 16 vCPUs (AMD EPYC), summing to 2.4 min.", "Together these used 4.1 vCPU-hours."]}}